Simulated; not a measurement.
{"formula": "Sn(BF4)2", "space_group": "C2/m", "property": "band gap under pressure", "method": {"name": "r²SCAN+rVV10, from cells of slightly less and more volume with the shape and atoms relaxed, at 0 K", "program": "dft", "known_error": "In our tests of r²SCAN on nine mostly stiff crystals without moments, the gap's dE/d ln V was on average 1.0 eV from the measured one and its dE/dP 7 meV per GPa, though a soft crystal's error per GPa can be many times that."}, "notes": ["The slopes leave out spin–orbit coupling, which can change them.", "The remaining notes are on the crystal's structure and ground state.", "The gap of a halide in r²SCAN+rVV10 is typically 25 to 35% too narrow, by our tests."], "caution": "Some of these results are doubtful; see the notes after them.", "values": {"gap_slope_with_pressure_meV_per_GPa": -27.0, "gap_slope_with_log_volume_eV": 1.13, "least_direct_gap_slope_with_log_volume_eV": 0.56, "hydrostatic_bulk_modulus_GPa": 41.8}, "structure": {"cell": {"a": 9.381, "b": 4.92, "c": 6.024, "beta": 113.25}, "sites": [["Sn", "2a", 0, 0, 0], ["B", "4i", 0.2057, 0, 0.6922], ["F", "4i", 0.1634, 0, 0.4424], ["F", "4i", 0.3686, 0, 0.8103], ["F", "8j", 0.1459, 0.2293, 0.7634]], "relaxed_in": "r²SCAN+rVV10", "starting_structure": "a calculated one from the Alexandria database"}, "ground_state": {"method": "r²SCAN+rVV10", "program": "dft", "energy_above_hull_meV_per_atom": 0, "band_gap_eV": 5.33, "band_gap_with_spin_orbit_eV": 5.26, "magnetic_order": "none"}, "notes_on_the_results": {"notes": ["With 2% less and more volume (steps of 0.02 in ln V), and the shape and atoms relaxed, the pressure changes by +0.90 and −0.77 GPa, which is a bulk modulus of 41.8 GPa. Each 1% of volume changes a by 0.52%, b by 0.45% and c by 0.02%, and the angles too.", "The r²SCAN+rVV10 gap changes by −22 meV when squeezed and by +23 meV when stretched, so dE/d ln V is 1.13 eV and dE/dP is −27.0 meV per GPa.", "The least direct gap changes by −11 meV when squeezed and by +11 meV when stretched, so its dE/d ln V is 0.56 eV and its dE/dP is −13.3 meV per GPa.", "A slope of under 1 eV in the volume is within the method's error, so even its sign is unsure."]}, "run_times": {"this_property": ["r²SCAN+rVV10 relaxation in a fixed cell, 9 runs (11 atoms, 360 k-points): from 9 s (2 steps) to 17 s (4 steps) on 16 vCPUs (AMD EPYC), summing to 1.9 min.", "r²SCAN+rVV10 single point with band energies, 3 runs (11 atoms, 72 k-points, bands at 63 k-points): 13 to 14 s each on 4 vCPUs (AMD EPYC), summing to 41 s.", "Together these used 33 vCPU-minutes."]}}